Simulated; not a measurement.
{"formula": "Mn4Ir7Ge6", "space_group": "Im-3m", "property": "optical response and colour of a metal", "method": {"name": "r²SCAN", "program": "dft", "known_error": "In our tests on 21 metals, its reflectance near 633 nm missed the measured one by 4 percentage points in the median, but by 19 to 28 in copper, TiN and AuAl₂, and in an earlier test by 38 in VN."}, "notes": ["The spectrum is that of independent particles, without local fields or spin–orbit coupling. The free electrons' damping isn't calculated, but taken as 0.1 eV. The transitions between bands are smeared by 0.1 eV, and their lifetimes, which would smooth peaks and dips, are left out.", "A reflectance is a flat surface's at normal incidence, and the colour is that of its mirror reflection in daylight. They and ε are means over polarisations. The film is free-standing and has that mean ε, and the sunlight is AM1.5G. The sphere is far smaller than the wavelength, and a value for a range is a mean over photon energy.", "These are the figures of the magnetic order that is given, and can change much with that order. The plasma energy and colour can be far off if the moments are false.", "The lowest plasmon is taken as the first energy at which ε₁ rises through zero with an ε₂ under 2, or under 5 if that zero is sharp. The strongest peak of energy loss can lie far higher. Over 8 eV ε₁ often grazes zero, so the plasmon can be many eV wide, and another zero could have counted. Its energy hasn't been tested against measurement.", "The remaining notes are on the crystal's structure and ground state.", "r²SCAN can give a metal moments that are too large, or that the real one lacks, and can choose the wrong order."], "caution": "The crystal's structure or ground state is in some doubt; see the notes after the results.", "structure": {"cell": {"a": 8.036}, "sites": [["Mn", "8c", 0.25, 0.25, 0.25], ["Ir", "2a", 0, 0, 0], ["Ir", "12d", 0.25, 0, 0.5], ["Ge", "12e", 0.3068, 0, 0]], "relaxed_in": "r²SCAN", "starting_structure": "a calculated one from the Materials Project"}, "values": {"unscreened_plasma_energy_of_free_electrons_eV": 2.64, "lowest_plasmon_eV": 21.96, "interband_onset_eV": null, "reflectance_percent": {"450 nm": 49, "550 nm": 50, "633 nm": 46, "650 nm": 45}, "permittivity_at_633_nm": {"ε1": 16, "ε2": 16}, "interband_ε2": {"0.5 eV": 25, "0.75 eV": 21, "1 eV": 21, "1.25 eV": 21, "1.5 eV": 15, "2 eV": 17, "3 eV": 19, "5 eV": 8.8}, "colour_CIELAB": {"L*": 76, "a*": -4, "b*": 0, "C*": 4}, "sunlight_absorbed_by_an_opaque_piece_percent": 51, "daylight_through_a_10_nm_film_percent": 20, "absorption_of_a_small_sphere_in_water_um2_per_um3": {"400 to 700 nm": 9.2, "700 to 1350 nm": 4.7}, "mean_interband_ε2_from_800_to_2500_nm": 20}, "ground_state": {"method": "r²SCAN", "program": "dft", "energy_above_hull_meV_per_atom": 43, "magnetic_order": "ferromagnetic", "kind_of_order_is_decided_in_this_method": false}, "notes_on_the_results": {"notes": ["The mean ε₁ first rises through zero at 0.58 eV, but with an ε₂ of 27 that is too damped to count as a plasmon. The lowest zero that is sharp, or has little loss, is the plasmon at 21.96 eV.", "Up to 8 eV, the mean ε₂ of the transitions between bands has a local peak of 24 at 2.4 eV. It is already over 1 at 0.3 eV, the lowest energy that is looked at, so no onset is given. A clear window, in which it stays under 1 just above the plasmon, is looked for only where the plasmon lies under 5 eV.", "The absorption of a small sphere of it in water has no strong, clear peak between 0.5 and 5 eV, but rises to 53 μm² per μm³ by 5 eV. The sphere's plasmon needs ε₁ near −3.5 and a small ε₂.", "The remaining notes are on the crystal's structure and ground state.", "The magnetic order is undecided, since the lowest states are too close to rank with confidence."]}, "run_times": {"this_property": ["r²SCAN single point with independent-particle optics (17 atoms, 7×7×7 k-mesh, 134 empty bands, spin-polarised): 24 min on 16 vCPUs (AMD EPYC)."]}}